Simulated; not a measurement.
{"formula": "NaWF5", "space_group": "C2/c", "property": "magnetic ground state among collinear orders", "method": {"name": "r²SCAN+U (U = 3 eV on W)", "program": "dft", "known_error": "On oxides and halides with a U in our tests, it told rightly whether a magnet has a net moment or is an antiferromagnet in 158 of 184, missed measured ordered moments by 0.3 μB on average, and gave an order to 10 of 11 that really have none. Its competing phases and elements may have used any of our builds. Put on one zero, their energies agreed within 0.13 meV per atom in nine of ten, but about one magnetic run in fifty ended in another state."}, "notes": ["The moments are spins alone, and a site's is that within a sphere whose radius is about 0.4 of its atom's shortest bond. That holds only a third to three quarters of a 4d or 5d ion's spin.", "A label such as F3 counts that element's sites, in the structure's order.", "The values with spin–orbit coupling rest on a further run, with no atom moved and the spins started along c. All the others leave it out.", "The gap in r²SCAN+U may be too narrow, but a U on Mo or W can also open a gap in a crystal that is really a metal.", "The magnetic orders were compared without spin–orbit coupling, which is strong on W, and can change which is lowest."], "caution": "Some of these results are doubtful; see the notes after them.", "values": {"magnetic_order": "antiferromagnetic", "kind_of_order_is_decided_in_this_method": true, "net_moment_μB_per_formula_unit": 0.0, "site_moments_μB": {"W": [0.9, -0.9], "F3": [0.03, -0.03]}, "with_spin_orbit": {"sizes_of_spin_moments_μB": {"W": 0.87}}, "without_it_on_the_same_k_points": {"sizes_of_spin_moments_μB": {"W": 0.9}}, "list_of_orders": [{"order": "the ground state's order (spins opposed in all of the W–W pairs at 3.90 Å, half at 5.67 Å and none at 6.67 Å)", "energy_meV_per_magnetic_atom": -2.9}, {"order": "spins opposed in all of the W–W pairs at 3.90 Å, half at 5.67 Å and all at 6.67 Å", "energy_meV_per_magnetic_atom": -2.9}, {"order": "spins opposed in half of the W–W pairs at 3.90 Å, 1/4 at 5.67 Å and none at 6.67 Å", "energy_meV_per_magnetic_atom": -1.4}, {"order": "spins opposed in half of the W–W pairs at 3.90 Å, 3/4 at 5.67 Å and none at 6.67 Å", "energy_meV_per_magnetic_atom": -1.4}, {"order": "parallel spins", "energy_meV_per_magnetic_atom": 0}]}, "structure": {"cell": {"a": 9.174, "b": 6.667, "c": 7.809, "beta": 115.39}, "sites": [["Na", "4e", 0, 0.471, 0.25], ["W", "4a", 0, 0, 0], ["F", "4e", 0, 0.1034, 0.25], ["F", "8f", 0.0173, 0.2864, 0.9661], ["F", "8f", 0.2321, 0.0241, 0.6231]], "relaxed_in": "r²SCAN+U (U = 3 eV on W)", "starting_structure": "a calculated one from the Alexandria database"}, "ground_state": {"method": "r²SCAN+U", "program": "dft", "energy_above_hull_meV_per_atom": 2}, "notes_on_the_results": {"notes": ["By their coarse meshes of k-points, the list's energies can be several meV off.", "The lowest calculated mixture of competing phases rests on the fitted energy of W, with which that metal's compounds are usually off by 0.1 eV for each of its atoms, and seldom by over 0.3. Alloys and other metal-rich compounds of W are left out in r²SCAN+U, and one of them might lower the mixture.", "Spins are opposed in all of the W–W pairs at 3.90 Å. The spins form alternating (001) layers, 3.5 Å apart. The pairs that F bridges at over 140° are W–F–W at 3.90 Å (141°), all opposed.", "This is the lowest state found from ten collinear starts. The list's distances and energies, per W, are from rougher runs with fewer k-points, on the structure relaxed from parallel spins. With the full k-points, and relaxed only where that promised a gain, this state lies 2.9 meV per W below parallel spins. Relaxing this order promised next to no gain, so its structure is the one to which the parallel start relaxed. In rougher runs, whose k-points may differ, another magnetic order lies only 3.0 meV per W above the one that is given, and has a gap in r²SCAN+U that is about 0.4 eV narrower. The list leaves out further states, from −1.4 up.", "The electrons with a U may settle in several states, and this is the lowest that a search found in this cell."]}}